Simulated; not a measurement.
{"formula": "AgMnS2", "space_group": "P-1", "property": "magnetocrystalline anisotropy and orbital moments", "method": {"name": "r²SCAN with spin–orbit coupling, in the projected form, by second variation", "program": "dft", "known_error": "Our tests hardly cover such a crystal, and so don't give its error. r²SCAN has no unique form for spins that can tilt. On 60 random magnets with small cells, in the DFT code but with older PAW data and coarser k-meshes, the spin–orbit part in its multicollinear form, which we trust less, differed from the projected form's by a median of 21%, and had the other sign for 6. In the projected form, second variation came within 10% of self-consistent runs for 56 of the 58 of those that had both."}, "notes": ["None of the insulators with first-row d³ or high-spin d⁵ ions that we set against measurement had a measured anisotropy over 0.3 meV per magnetic atom. Where the calculated one was larger, PBE and r²SCAN have differed by as much as a factor of two or three.", "An element's sites are numbered as they come in the structure.", "The remaining notes are on the crystal's structure and ground state.", "The crystal's structure is within 0.1 Å of space group C2/m.", "r²SCAN can choose the wrong magnetic order, or give one to a crystal that really has none."], "caution": "Some of these results are doubtful; see the notes after them.", "structure": {"cell": {"a": 3.414, "b": 3.767, "c": 6.61, "alpha": 98.46, "beta": 90.56, "gamma": 116.89}, "sites": [["Ag", "1a", 0, 0, 0], ["Mn", "1f", 0.5, 0, 0.5], ["S", "2i", 0.1759, 0.3473, 0.7056]], "relaxed_in": "r²SCAN", "starting_structure": "a calculated one from the Alexandria database"}, "values": {"anisotropy_constant_MJ_per_m3": 0.74, "anisotropy_energy_meV_per_magnetic_atom": 0.34, "easy_axis": "[0.42 1 −0.38]", "hard_axis": "[1 0.26 0.12]", "direction_is_clear_of_the_known_error": null, "orbital_moments_μB": {"spins along [0.42 1 −0.38]": {"Ag": 0.002, "Mn": 0.0}, "spins along [−0.02 1 0.65]": {"Ag": 0.003, "Mn": 0.004}}}, "ground_state": {"method": "r²SCAN", "program": "dft", "energy_above_hull_meV_per_atom": 2, "magnetic_order": "antiferromagnetic"}, "notes_on_the_results": {"notes": ["In the calculated order, spins are opposed in all of the Mn–Mn pairs at 3.41 Å and in half at 3.77 Å. The real crystal's pattern can be another.", "These values may be far off, even in sign, since it is an insulator whose Mn has 4 of one spin's d orbitals, and none of the other's, over 80% full.", "Spin–orbit coupling is added to the collinear state by second variation. In r²SCAN the spin moments within atomic spheres are Mn ±3.67 μB. Without spin–orbit coupling, and on a rough k-mesh, the gap is about 0.4 eV.", "The easiest direction comes out as [0.42 1 −0.38]. Spins along [−0.02 1 0.65] cost 0.344 meV per magnetic atom more, and along [1 0.26 0.12], the hardest, 0.402. The barrier between the first two is K = 0.74 MJ/m³. In our tests on insulators semilocal functionals have missed by as much as this K, so which direction is easiest is in some doubt.", "In meV per magnetic atom, the energy along [−0.02 1 0.65] less that along [0.42 1 −0.38] is made of +0.343 from spin–orbit coupling in second variation and +0.001 from the dipolar fields between the atoms (without a sample's shape). Half the change in each element's spin–orbit energy is Ag −0.013, Mn +0.387, S −0.030. That splits what two elements cause together equally between them, and would add up to the first part if second order were exact.", "Orbital moments are means over a site's atoms, projected on orthogonalised (Löwdin) atomic orbitals, in second variation, and positive where parallel to the atom's spin.", "The dipolar part is summed over the spin density of the run without spin–orbit coupling. It leaves out each atom's field on itself, taking an atom to be all the points that lie nearest to it. With touching spheres as the atoms, it would be +0.008 meV per magnetic atom, in place of +0.001.", "In its projected form, r²SCAN sees the spin density only along the direction that is being tested, so a tilt of the spins away from that direction has no exchange field.", "The finest k-mesh has 896 points, with a smearing of 0.05 eV. The directions are compared by their free energies at that smearing. The PAW data and the cutoff, of 528 eV, are the defaults of the DFT code.", "The anisotropy is for 0 K, and includes the dipolar energy. We haven't tested the orbital moments against measurements. The anisotropy belongs to the distorted crystal, and can be quite different in space group C2/m, with which the relaxation began.", "The remaining notes are on the crystal's structure and ground state.", "The crystal's relaxation began in space group C2/m with 4 atoms in the primitive cell, and didn't keep that symmetry.", "Calculated moments can open a gap as narrow as this crystal's in one that is really a metal, as r²SCAN's do in TaSe₂, though a real gap may also be wider."]}, "run_times": {"this_property": ["r²SCAN single point (8 atoms, 112 k-points, spin-polarised): 26 s on 4 vCPUs (Intel Xeon).", "NumPy and SciPy, dipolar sum over the spin density: 5 s on 4 vCPUs (Intel Xeon).", "r²SCAN single point with force-theorem magnetic anisotropy, continued from the converged state (8 atoms, 112 k-points, 896-point k-mesh for the non-self-consistent bands, spin-polarised): 5.3 min on 4 vCPUs (Intel Xeon).", "Together these used 23 vCPU-minutes."]}}